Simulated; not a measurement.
{"formula": "K3Bi3MnSe8", "space_group": "R-3m", "property": "Bader charges", "method": {"name": "r²SCAN+rVV10, with Bader's analysis of the density", "program": "our DFT code", "known_error": "In our tests on over 100 crystals, our DFT code's and VASP's mean charges of an element differed by 0.01 e in the median, and by about 0.3 e at most, in perchlorates, where our DFT code's match a calculation with all the electrons."}, "notes": ["Sites are numbered by element in the order of the structure's list, and are given only where an element's atoms differ by 0.05 e or more.", "A Bader charge is not an oxidation state: in a salt it's usually smaller, and in an alloy it also counts how the atoms share the space.", "Our own script averages the atoms' charges, and gives any maximum of the density on a bond between two like atoms of a non-metal or metalloid to those atoms.", "The values leave out spin–orbit coupling.", "The remaining notes are on the crystal's structure and ground state.", "Without spin–orbit coupling, the gap in r²SCAN+rVV10 of a compound of Pb, Bi or Po can be far wider than the real one, as it is in PbTe and Bi₂Te₃.", "r²SCAN+rVV10 can choose the wrong magnetic order, or give one to a crystal that really has none."], "caution": "The crystal's structure or ground state is in some doubt; see the notes after the results.", "values": {"mean_charges_e": {"K": 0.8, "Bi": 1.17, "Mn": 1.21, "Se": -0.89}, "charges_of_unlike_sites_e": {"Se1": -0.99, "Se2": -0.86}, "mean_basin_volumes_Å3": {"K": 22.0, "Bi": 24.2, "Mn": 11.0, "Se": 35.8}}, "structure": {"cell": {"a": 8.244, "c": 23.314}, "sites": [["K", "9d", 0.5, 0, 0.5], ["Bi", "9e", 0.5, 0, 0], ["Mn", "3a", 0, 0, 0], ["Se", "6c", 0, 0, 0.2604], ["Se", "18h", 0.1459, 0.8541, 0.0638]], "relaxed_in": "r²SCAN+rVV10", "starting_structure": "a calculated one from the Alexandria database"}, "ground_state": {"method": "r²SCAN+rVV10", "program": "our DFT code", "energy_above_hull_meV_per_atom": 72, "magnetic_order": "antiferromagnetic"}, "notes_on_the_results": {"notes": ["The basins leave out 5% of the cell, where the density is under 0.001 electrons per bohr³.", "The remaining notes are on the crystal's structure and ground state.", "A non-collinear magnetic order, of which none was calculated, is likely to be lower.", "The ground state's band edges weren't searched for again with spin–orbit coupling, so its gap with that may be too wide."]}, "run_times": {"this_property": ["Our DFT code, r²SCAN+rVV10 single point with Bader charges (30 atoms, 64 k-points, spin-polarised): 82 s on 16 vCPUs (AMD EPYC)."]}}